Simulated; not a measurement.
{"formula": "YP5", "space_group": "P2_1/m", "property": "point defect", "of": {"defect": "S on P's site", "site": ["P", "4f", 0.2881, 0.5287, 0.4035]}, "method": {"name": "r²SCAN supercell at one k-point, searched from several starting structures in PBEsol, corrected for its size, and set against HSE06's band edges", "program": "VASP 6.6.1, with our DFT code for the band edges and the permittivity, and pydefect 0.10.1 for the correction", "known_error": "Twenty donors' levels were 0.15 eV from measured ones on average, but the seven deeper than 0.1 eV were 0.4 off and the worst 1.4; formation energies were 0.5 eV off for Schottky and Frenkel pairs, nearly all in halides, and a like calculation of neutral oxygen vacancies was 0.8 eV off."}, "notes": ["Only the nearest neighbours are listed, so longer bonds may be left out."], "caution": "Some of these results are doubtful; see the notes after them.", "structure": {"cell": {"a": 4.97, "b": 9.419, "c": 5.367, "beta": 102.24}, "sites": [["Y", "2e", 0.003, 0.25, 0.3475], ["P", "2e", 0.2809, 0.25, 0.8936], ["P", "4f", 0.2881, 0.5287, 0.4035], ["P", "4f", 0.3847, 0.5919, 0.0456]], "relaxed_in": "r²SCAN", "starting_structure": "a calculated one from the Materials Project"}, "values": {"host_band_gap_eV": 0.71, "stable_charges": [1, 0], "further_charges_may_be_stable": true, "transition_levels": [{"charges": "+1/0", "above_valence_band_eV": 0.67, "below_conduction_band_eV": 0.04, "kind": "shallow donor"}], "formation_energy_with_fermi_level_at_valence_band_top_eV": {"+1": 0.78, "0": 1.45, "-1": 2.84}, "formation_energy_with_fermi_level_in_mid_gap_eV": 1.13, "growth_for_these_energies": {"favours_the_defect": "most", "chemical_potentials_from_elements_at_0_K_eV": {"S": -1.48, "P": 0.0}, "in_equilibrium_with": ["elemental P", "solid YPS from the Materials Project"]}}, "ground_state": {"method": "r²SCAN", "program": "our DFT code", "energy_above_hull_meV_per_atom": 0, "magnetic_order": "none"}, "notes_on_the_results": {"notes": ["Charges from +1 to −1 were calculated, in a supercell of 48 atoms whose images lie 10.2 Å apart. There, at one mean-value k-point, away from Γ, VASP relaxed eleven defect structures with PBEsol, and then, with r²SCAN, the best at each charge that the defect held. A relaxation stops, often at its first step in the second functional, once it is predicted to gain under 4 meV more in the first or 8 meV in the second, and that gain is counted. One that runs out of steps may have up to 50 meV left. The size correction (after Kumagai and Oba) uses a static permittivity of 12.4 to 14.7 by axis. Of three sites it is on the one that is lowest at a charge of +1, by 0.07 and 0.84 eV in PBEsol. Its other charges were started only there, and on another site its levels may differ.", "Aligned by the mean electrostatic potential, HSE06's valence-band top lies 0.30 eV below r²SCAN's, and its conduction-band bottom 0.07 eV above r²SCAN's, whose gap is 0.34 eV with the supercell's settings. Unless it is said below, a deep level stays put while those edges move, so its depth changes by that edge's shift.", "The level (+1/0) is shallow: no deeper state of its electron was found by a search that began in PBEsol, and a hydrogen-like model with a calculated band mass of 0.49 free-electron masses binds it by roughly 0.038 eV. No negative state was found to be stable in the gap (though the crossing (+1/−1) lies only 0.32 eV inside the conduction band).", "At a charge of +1, it has 2 P at 2.13 to 2.20 Å, where P had 2 P at 2.16 to 2.21 Å.", "At a charge of −1 it or the atoms near it can rearrange, but the best such structure that was found misses being stable by 0.68 eV where it comes nearest: it has 1 P at 2.10 Å, where P had 2 P at 2.16 to 2.21 Å (of which 1 P is now 3.10 Å away), and lies 0.3 Å off the site.", "At a charge of −1 the extra electrons spread widely from each of the search's usual starting structures that settled in PBEsol, whose conduction band lies too low. So four distorted starting structures were relaxed again at a k-point where that band lies 0.44 eV higher. None gave a settled structure with those electrons localised in the gap. A DX centre isn't ruled out.", "The remaining notes are on the crystal's structure and ground state.", "In r²SCAN, a gap as narrow as this crystal's is often half the real one, or less."]}, "run_times": {"this_property": ["Our DFT code, r²SCAN single point (12 atoms, 40 k-points): 6 s on 4 vCPUs (AMD EPYC).", "Our DFT code, HSE06 single point with band energies (12 atoms, 72 k-points, bands at 2 k-points): 1.7 min on 16 vCPUs (AMD EPYC).", "Our DFT code, r²SCAN single point with band energies (12 atoms, 90 k-points, bands at 4 k-points): 12 s on 4 vCPUs (AMD EPYC).", "Our DFT code, r²SCAN DFPT Γ-point phonons, permittivity and Born charges with their ground state (12 atoms, 108 k-points, further k-points of its own for the field's response): 1.8 min on 16 vCPUs (AMD EPYC).", "pydefect, finite-size charge corrections, 10 runs: 2 s each on 4 vCPUs, summing to 20 s.", "Its runs, timed or not, include those on the perfect crystal, and any on an element, but not those behind its hull of competing phases."]}}